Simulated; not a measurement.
{"formula": "Ti3NbGa2", "space_group": "P4/mmm", "property": "orbital make-up of the electronic states", "method": {"name": "r²SCAN, with Löwdin's projections of the states", "program": "our DFT code", "known_error": "In our tests on 61 crystals, our DFT code and VASP agreed within 0.05 eV on a centre and 1 point on a share nine times in ten, but another choice of orbitals often changes a share by 10 to 60% of itself, and typically moves a centre by 0.1 eV, or by 0.3 for an early metal's d and 0.7 for a metal's p."}, "notes": ["Our DFT code projects the states on free atoms' orbitals, made orthogonal by Löwdin's method, and our own script averages over energy, so counts and shares are approximate.", "A shell's centre is the mean energy of the middle 80% of its filled states, over all its element's atoms, and its marks are the means around their 10% and 90% points. Its count includes its share of the bonds, so a formally empty shell has one too.", "Energies are from the Fermi level, and states are counted down to −17 eV. A shell may have gaps between its marks, so its centre is a mean and needn't be a level. Weight in a distant band can pull a mark far out, and the centre too.", "Densities of states are of both spins, and are converged to about 5%, except beside narrow peaks and in dips. Those at the Fermi level are averaged over about 0.1 eV, so beside a steep edge they take in its tail.", "The rest of the states lies in shells that aren't named, such as most elements' outer s, or in no orbital, as between the atoms. Most metals' empty p shells aren't projected on, so their neighbours' counts and shares take in part of that weight.", "The remaining notes are on the crystal's structure and ground state.", "r²SCAN can give a metal moments that are too large, or that the real one lacks, and can choose the wrong order."], "structure": {"cell": {"a": 3.286, "c": 9.07}, "sites": [["Ti", "1a", 0, 0, 0], ["Ti", "2g", 0, 0, 0.3285], ["Nb", "1d", 0.5, 0.5, 0.5], ["Ga", "2h", 0.5, 0.5, 0.1706]], "relaxed_in": "r²SCAN", "starting_structure": "a calculated one from the Alexandria database"}, "values": {"filled_shells": {"Ti 3d": {"electrons_per_atom": 2.9, "centre_eV": -1.37, "lower_mark_eV": -3.9, "upper_mark_eV": -0.2}, "Nb 4d": {"electrons_per_atom": 4.4, "centre_eV": -1.41, "lower_mark_eV": -3.1, "upper_mark_eV": -0.4}, "Ga 4s": {"electrons_per_atom": 1.2, "centre_eV": -6.79, "lower_mark_eV": -8.6, "upper_mark_eV": -3.5}, "Ga 4p": {"electrons_per_atom": 2.4, "centre_eV": -2.74, "lower_mark_eV": -6.3, "upper_mark_eV": -0.7}}, "states_at_the_fermi_level_per_eV_per_atom": 0.74, "mean_states_per_eV_per_atom_in_ranges_from_the_fermi_level": {"−1.5 to 0 eV": 1.07, "−0.3 to 0 eV": 0.95, "0 to 0.3 eV": 0.69, "0 to 1.5 eV": 0.83}, "shares_at_the_fermi_level_percent": {"Ti 3d": 63, "Nb 4d": 18, "Ga 4p": 12, "Ga 4s": 1, "the rest": 7}, "states_at_the_fermi_level_per_eV_per_atom_of_its_element": {"Ti 3d": 0.93, "Nb 4d": 0.79, "Ga 4s": 0.012, "Ga 4p": 0.26}}, "ground_state": {"method": "r²SCAN", "program": "our DFT code", "energy_above_hull_meV_per_atom": 111, "magnetic_order": "ferromagnetic"}, "notes_on_the_results": {"notes": ["Within 1.5 eV of the Fermi level the density of states, per eV and atom and averaged over about 0.1 eV, is highest (1.50) at the upper end of that range. Within 1.5 eV of the Fermi level it is lowest (0.54) at +0.40 eV.", "The remaining notes are on the crystal's structure and ground state.", "The crystal lies 111 meV per atom above another structure of this formula, one built by analogy with a form of Ti₃NbAl₂, in space group P-3m1."]}, "run_times": {"this_property": ["Our DFT code, r²SCAN single point with density of states (6 atoms, 484 k-points, 3,200-point k-mesh for the density of states, spin-polarised): 14 s on 16 vCPUs (AMD EPYC)."]}}